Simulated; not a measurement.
{"formula": "MoCo3Ni4", "space_group": "I4/mmm", "property": "magnetic ground state among collinear orders", "method": {"name": "r²SCAN", "program": "dft", "known_error": "On metals of V to Ni other than oxides and halides in our tests, it told rightly whether a magnet has a net moment or is an antiferromagnet in 82 of 96, made strong magnets' net moments 14% too large on average, and gave moments to 13 of 22 that have no magnetic order. Its competing phases and elements may have used any of our builds. Put on one zero, their energies agreed within 0.13 meV per atom in nine of ten, but about one magnetic run in fifty ended in another state."}, "notes": ["The moments are spins alone, and a site's is that within a sphere whose radius is about 0.4 of its atom's shortest bond.", "A label such as Co1 counts that element's sites, in the structure's order.", "Moments that are too large can reverse the polarisation's sign, as they do in iron.", "r²SCAN puts the magnetic metals Cr, Fe and Co too low in energy beside many of their compounds, so one that has been made can seem unstable, most of all where that element is among its competing phases.", "In our tests r²SCAN made most magnetic metals' net moments too large, a few by over half. A weak moment can be several times too large, and even a large one may not be real."], "caution": "Some of these results are doubtful; see the notes after them.", "structure": {"cell": {"a": 3.483, "c": 14.736}, "sites": [["Mo", "2a", 0, 0, 0], ["Co", "2b", 0, 0, 0.5], ["Co", "4e", 0, 0, 0.2519], ["Ni", "8g", 0, 0.5, 0.1266]], "relaxed_in": "r²SCAN", "starting_structure": "a calculated one from the Alexandria database"}, "values": {"magnetic_order": "ferromagnetic", "kind_of_order_is_decided_in_this_method": true, "net_moment_μB_per_formula_unit": 6.87, "magnetisation_T": 0.9, "site_moments_μB": {"Mo": 0.06, "Co1": 1.04, "Co2": 2.08, "Ni": 0.53}, "spin_polarisation_at_fermi_level_percent": -44, "list_of_orders": [{"order": "parallel spins", "energy_meV_per_magnetic_atom": 0}, {"order": "spins opposed in none of the Co2–Co2 pairs at 2.46 Å, none of the Co1–Co1 pairs at 3.48 Å and half of the Co1–Co2 pairs at 3.66 Å", "energy_meV_per_magnetic_atom": 15.3}, {"order": "spins opposed in 1/4 of the Co2–Co2 pairs at 2.46 Å, half of the Co1–Co1 pairs at 3.48 Å and half of the Co1–Co2 pairs at 3.66 Å", "energy_meV_per_magnetic_atom": 50}, {"order": "spins opposed in all of the Co2–Co2 pairs at 2.46 Å, none of the Co1–Co1 pairs at 3.48 Å and half of the Co1–Co2 pairs at 3.66 Å", "energy_meV_per_magnetic_atom": 113}]}, "ground_state": {"method": "r²SCAN", "program": "dft", "energy_above_hull_meV_per_atom": 90}, "notes_on_the_results": {"notes": ["By their coarse meshes of k-points, the list's energies can be several meV off.", "The polarisation is averaged over about 0.1 eV, and is negative since it favours the minority spin.", "This is the lowest state found from 13 collinear starts. The list's distances and energies, per Co or Ni atom, are from rougher runs with fewer k-points, on the structure relaxed from parallel spins. With the two compared states relaxed and with the full k-points, the best other state lies 13.0 meV per Co or Ni atom higher. The list leaves out further states, from +70 up."]}}